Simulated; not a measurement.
{"formula": "AlNb0.1Ta0.9O4", "space_group": "C2/m", "property": "random alloy", "of": {"alloy": "AlNb1-xTaxO4", "x": 0.9}, "method": {"name": "r²SCAN on a special quasirandom cell of 120 atoms, at 0 K and without the entropy of mixing; the gap is HSE06's without spin–orbit coupling, self-consistent on one k-point, plus what a dense mesh adds in the end members, and with degenerate band edges averaged", "program": "The DFT code, and icet 4.0 for the arrangement"}, "notes": ["In our tests two codes' mixing energies differed by up to 1.3 meV per atom, which here would be 0.09 eV in the interaction parameter.", "The cell holds only 2 Nb atoms, so it is a rough stand-in for a random alloy.", "The formation energy is relative to fcc Al, bcc Ta, bcc Nb and O₂ molecules.", "Our list of phases has no other structure of this formula, so none was compared.", "Coordinates of k are in the reciprocal axes of the conventional cell."], "caution": "Some of these results are doubtful; see the notes after them.", "values": {"band_gap_eV": 5.46, "band_gap_with_spin_orbit_eV": 5.45, "gap_type": null, "bowing_at_this_x_eV": null, "end_members_gaps_in_this_structure_eV": {"AlNbO4": 5.12, "AlTaO4": 5.78}, "mixing_energy_meV_per_atom": 0.1, "interaction_parameter_eV_per_shared_site": 0.006, "formation_energy_eV_per_atom": -3.19, "density_g_per_cm3": 6.2, "volume_Å3_per_atom": 11.75, "volume_above_vegards_law_percent": 0.0}, "structure": {"cell": {"a": 12.13, "b": 3.777, "c": 6.459, "beta": 107.69}, "sites": [["Al", "4i", 0.201, 0, 0.321], [{"Nb": 0.1, "Ta": 0.9}, "4i", 0.1056, 0, 0.7338], ["O", "4i", 0.0575, 0, 0.3644], ["O", "4i", 0.1413, 0, 0.026], ["O", "4i", 0.2624, 0, 0.642], ["O", "4i", 0.3584, 0, 0.2973]], "relaxed_in": "r²SCAN", "starting_structure": "one between the relaxed AlNbO4 and AlTaO4, both begun in the structure of AlNbO4, which is a calculated one from the Materials Project"}, "ground_state": {"method": "r²SCAN", "program": "dft", "energy_above_hull_meV_per_atom": 7}, "notes_on_the_results": {"notes": ["The conduction bottom has only 47% of its weight at zone-boundary point k = (0, 0, 0.5), unlike an end member's, so the gap counts as neither direct nor indirect. It may be narrower in a larger cell.", "The bowing has no value, since a band edge is unlike the end members'. Taken as they stand, the gaps would give 2.80 eV.", "Among measured and predicted phases the hull is of AlTaO4 (Pbcn) and AlNbO4 (C2/m), and lies 7 meV per atom below the end members in this structure, from which the mixing energy is taken.", "The structure is the supercell's average, in AlNbO4's symmetry, and the atoms lie up to 0.01 Å from its sites. A learned potential took the relaxation's first steps, and DFT finished it."], "on_the_method": {"known_error": "In our tests on 35 oxides of early transition metals to which it gave over 4 eV, HSE06's gap was always wider than the measured one, mostly an edge of absorption, by 1.0 eV on average."}}, "run_times": {"this_property": ["r²SCAN single point, 6 runs (12 atoms): from 6 s (72 k-points, spin-polarised) to 15 s (288 k-points) on 4 vCPUs (AMD EPYC), summing to 55 s.", "r²SCAN relaxation, 2 runs (12 atoms, 72 k-points, 6 steps): 5 to 11 s each on 4 vCPUs (AMD EPYC).", "r²SCAN relaxation (120 atoms, 2×2×2 k-mesh, 5 steps): 65 s on 16 vCPUs (AMD EPYC).", "r²SCAN single point with band energies, 3 runs: from 5 s (12 atoms, 72 k-points, bands at 142 k-points) to 46 s (120 atoms, 1 k-point, bands at 9 k-points) on 16 vCPUs (AMD EPYC), summing to 58 s.", "r²SCAN single point with band energies, 6 runs (12 atoms): from 5 s (72 k-points, bands at 15 k-points) to 10 s (72 k-points, bands at 53 k-points) on 4 vCPUs (AMD EPYC), summing to 39 s.", "The learned potential PET-MAD, first guess at the structure, which DFT may not use (12 atoms): 12 s on 4 vCPUs (AMD EPYC).", "The learned potential PET-MAD, relaxations of the shaken end members, with the choice of their supercell (120 atoms): 70 s on 4 vCPUs (AMD EPYC).", "HSE06 single point with band energies, 4 runs (12 atoms, bands at 6 k-points): from 12 s (36 k-points) to 23 s (10 k-points) on 16 vCPUs (AMD EPYC), summing to 63 s.", "icet and the learned potential PET-MAD, search for a special quasirandom structure, and its relaxation to start DFT from (120 atoms): 44 s on 4 vCPUs (AMD EPYC).", "r²SCAN+SOC single point with band energies, 2 runs (12 atoms, 10 k-points, bands at 6 k-points): 8 s each on 4 vCPUs (AMD EPYC).", "HSE06 single point with unfolded bands (120 atoms, 1 k-point, bands at 6 k-points): 30 min on 16 vCPUs (AMD EPYC).", "Together these used 9.0 vCPU-hours.", "Its runs, timed or not, include those on its pure end members."]}}